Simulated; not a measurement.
{"formula": "Zr2OsPdSb2", "space_group": "I-42d", "property": "effective masses", "method": {"name": "r²SCAN without spin–orbit coupling or phonons, as the bare bands' conductivity masses, averaged over each edge's carriers at 300 K", "program": "The DFT code and BoltzTraP2 26.3.1", "known_error": "We have no test on the edges of a gap that may lie between d levels, whose masses depend strongly on the functional."}, "notes": ["A carrier's mass is the harmonic mean over directions.", "The distance to the next band is the least at one k-point, among the states within 0.1 eV of the edge.", "Spin–orbit coupling on its heavy atoms can change the masses markedly.", "Spin–orbit coupling splits a degenerate valence top, and can make the holes' density-of-states mass lighter.", "Coordinates of k are in the reciprocal axes of the conventional cell."], "caution": "Some of these results are doubtful; see the notes after them.", "values": {"electron_mass_mₑ": 0.89, "electron_masses_by_direction_mₑ": {"in the ab plane": 0.78, "along c": 1.2}, "electron_density_of_states_mass_mₑ": 1.4, "effective_density_of_conduction_states_at_300_K_per_cm3": 4.1e+19, "conduction_bottom_at": "near k = (0, 0, 0.68)", "distance_to_the_next_conduction_band_eV": 0.0, "hole_mass_mₑ": 1.3, "hole_masses_by_direction_mₑ": {"in the ab plane": 1.0, "along c": 3.6}, "hole_density_of_states_mass_mₑ": 4.7, "effective_density_of_valence_states_at_300_K_per_cm3": 2.6e+20, "valence_top_at": "zone-boundary point k = (0.5, 0.5, 0)", "distance_to_the_next_valence_band_eV": 0.0}, "structure": {"cell": {"a": 6.352, "c": 12.684}, "sites": [["Zr", "8d", 0.2471, 0.25, 0.125], ["Os", "4a", 0, 0, 0], ["Pd", "4b", 0, 0, 0.5], ["Sb", "8d", 0.7566, 0.25, 0.125]], "relaxed_in": "r²SCAN", "starting_structure": "a calculated one from the Open Quantum Materials Database"}, "ground_state": {"method": "r²SCAN", "program": "dft", "energy_above_hull_meV_per_atom": 0, "magnetic_order": "none"}, "notes_on_the_results": {"notes": ["Two bands meet at the valence top, to within 5 meV.", "HSE06 puts the valence top at Γ, so the holes' masses may differ from these.", "With spin–orbit coupling the valence top is at Γ, so the holes' masses may differ from these.", "The remaining notes are on the crystal's structure and ground state.", "Without spin–orbit coupling, a narrow gap in r²SCAN of a compound of Sb, Te, Hg or Tl can be too wide as well as too narrow."]}, "run_times": {"this_property": ["r²SCAN single point with band energies, 2 runs (12 atoms, 36 k-points): 12 s (bands at 27 k-points) and 17 s (bands at 2 k-points) on 4 vCPUs.", "r²SCAN single point with band energies, 5 runs (12 atoms, 36 k-points): from 17 s (bands at 251 k-points) to 68 s (bands at 320 k-points) on 16 vCPUs, summing to 2.9 min.", "BoltzTraP2, band interpolation and Boltzmann transport (12 atoms, 6 bands, 650 irreducible k-points): 16 s on 4 vCPUs (AMD EPYC).", "Together these used 49 vCPU-minutes."]}}